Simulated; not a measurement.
{"formula": "C8H8N2Br2", "space_group": "C2/m", "property": "spin–orbit splittings at the band edges", "method": {"name": "r²SCAN with spin–orbit coupling", "program": "dft", "known_error": "In our tests on 11 semiconductors with no atom heavier than tellurium, r²SCAN's split-off energies were typically 5% under the measured ones (in Carrier and Wei, arXiv:cond-mat/0403409), while its gaps are usually too narrow, and its spin splittings have had only one test against measurement (Sakano et al., arXiv:1205.3005)."}, "notes": ["The bands, and so the gap, were made self-consistent with spin–orbit coupling, with no atom moved.", "The crystal has an inversion, which with time reversal keeps every level twofold, so no band's spins are split.", "Coordinates of k are in the reciprocal axes of the conventional cell.", "The remaining notes are on the crystal's structure and ground state.", "In a crystal of molecules, the gap in r²SCAN+rVV10 was typically 35 to 45% narrower than by G₀W₀ in our tests."], "values": {"r²SCAN_gap_without_the_coupling_eV": 4.12, "r²SCAN_gap_with_the_coupling_eV": 4.04, "valence_top_at": "zone-boundary point k = (0, 0, 0.5)", "conduction_bottom_at": "near k = (0.42, 0, 0.06)", "valence_spin_splitting_meV": 0, "valence_spin_splitting_coefficient_α_eV_Å": 0, "conduction_spin_splitting_meV": 0, "conduction_spin_splitting_coefficient_α_eV_Å": 0}, "structure": {"cell": {"a": 11.804, "b": 6.684, "c": 6.339, "beta": 111.48}, "sites": [["C", "4i", 0.1083, 0, 0.21], ["C", "4i", 0.2133, 0, 0.1416], ["C", "8j", 0.0314, 0.189, 0.1291], ["H", "8j", 0.0358, 0.1929, 0.7898], ["H", "8j", 0.0883, 0.3219, 0.1817], ["N", "4i", 0.294, 0, 0.0798], ["Br", "4i", 0.1774, 0, 0.5477]], "relaxed_in": "r²SCAN+rVV10", "starting_structure": "a measured one from the Crystallography Open Database"}, "ground_state": {"method": "r²SCAN+rVV10", "program": "dft", "energy_above_hull_meV_per_atom": 378, "magnetic_order": "none"}, "notes_on_the_results": {"notes": ["Without the coupling, neither edge is a threefold level that lies clear of the other bands, so no split-off energy is given.", "The remaining notes are on the crystal's structure and ground state.", "Its volume ends 5% smaller than in the measured structure from which it began. The calculation leaves out thermal and zero-point expansion."]}, "run_times": {"this_property": ["r²SCAN single point (20 atoms, 48 k-points): 7 s on 4 vCPUs (AMD EPYC).", "r²SCAN single point (20 atoms, 180 k-points): 6 s on 16 vCPUs (AMD EPYC).", "r²SCAN single point with band energies, 3 runs (20 atoms, 48 k-points): from 4 s (bands at 45 k-points) to 7 s (bands at 85 k-points) on 16 vCPUs (AMD EPYC), summing to 17 s.", "r²SCAN+SOC single point with band energies (20 atoms, 48 k-points, with a search for the band edges over many further k-points): 8 s on 16 vCPUs (AMD EPYC).", "Together these used 8.7 vCPU-minutes."]}}